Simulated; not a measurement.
{"fragment": "Rh(CH3CH(CH2)CH3)F3", "formula": "RhC4H9F3", "abbreviations": {"CH3CH(CH2)CH3": "isobutyl, C4H9"}, "face": "RhAl(110)", "about": "Part of a network of reactions for the thermal atomic layer deposition of RhAl on itself. The slab was cut from the crystal at rev-vdW-DF2's lattice (a = 2.990 Å), and is 6.4 Å thick, with its lowest 50% of atoms held and Al and Rh outermost. In rev-vdW-DF2 it had the lowest surface energy of 8 endings of 5 low-index faces that aren't polar, each in its smallest cell, at chemical potentials midway between those of the film's equilibria with its two neighbouring solids. In rev-vdW-DF2's tests of this slab with Cl, CO and an adatom, a finer k-mesh than the energies' moved an energy of adsorption by up to 0.04 eV (2.3%), a wider cell (where the site was the same) by 0.009 eV (0.5%), and more held layers by 0.06 eV (3.7%), where the percentages are of those energies' mean size.", "method": "Plane-wave PAW DFT. rev-vdW-DF2 made the structures and vibrations, from starts that learned potentials proposed, and r²SCAN+rVV10, optB88-vdW and RPBE are single points on those structures. optB88-vdW is close kin to rev-vdW-DF2, so their agreement shows little, and RPBE has no dispersion, so it binds large fragments too weakly. A star marks what is adsorbed. Each fragment is alone in its cell on a clean face, where a film that grows is crowded and rough. Energies are electronic, with no zero-point energy unless they say so. The slab is Al32Rh32, with its lowest 32 atoms held, in a cell of 1.01 nm² by 25 Å, with a dipole correction. Its k-mesh is 2×2 shifted for structures and 3×3 for energies, which are extrapolated from a Gaussian smearing of 0.2 eV. Each energy had a search for lower electronic states. rev-vdW-DF2's also tested for a magnet, and the other methods have spin only where it found one. Free molecules and solids were relaxed in rev-vdW-DF2 too, in cells and meshes of their own, and each method has one cutoff for them and the slab. Atoms count as bonded within 1.22 times the sum of their covalent radii plus 0.1 Å, and hollows of different stacking aren't told apart. Wavenumbers are with the slab held still, so by the reduced mass the stretch of a bond to one of its atoms is too low, by up to about half where that atom is much the lighter.", "search": "The learned potential PET-MAD relaxed 112 starts, which were made by docking it at random sites. It then tried 96 changes to the lowest. Another learned potential relaxed 144 more starts. DFT relaxed 5 of the proposed structures.", "known_errors": ["Against 9 binding energies of H, O and small molecules on Ru, Rh and Ir, derived from measurements, the mean absolute error was 0.33 eV (29% of the mean size) in rev-vdW-DF2, 0.49 (43%) in r²SCAN+rVV10, 0.33 (29%) in optB88-vdW and 0.29 (25%) in RPBE. In rev-vdW-DF2, all of them were too strong. RPBE's error is mostly that of NH₃ and two alkanes, which it binds too weakly or not at all. In rev-vdW-DF2, 7 differences between them of over 0.2 eV (0.61 on average) were 25% off, and 100% had the right sign. So rev-vdW-DF2 missed our pass mark (0.2 eV and 25%, with differences under 50% off and 85% right in sign). Trends between faces are barely tested. No measured case had a halogen, a precursor or a large ligand, or was on Mo or a compound.", "In all 26 whole reactions that were checked against tabulated enthalpies (of metal halides, carbonyls and RuO₄), all four methods put the way from the gaseous precursor to the film too far uphill, by a mean 1.6 to 1.9 eV a molecule (47% to 57% of the mean size). Their spread doesn't show this error, and how it's shared among the steps is unknown.", "A random 75 early fragments were searched again, about three times as hard and from another seed. In rev-vdW-DF2 that found a state over 0.1 eV lower (3% of a mean formation energy) in 6 of them, by at most 0.8 eV. The larger ones among them had had about 50 to 65 starts on PET-MAD, where later ones have 112."], "first_starts_that_became_something_else_on_PET-MAD": {"Rh(CH3CH(CH2)CH3)F2* + F*": 41, "Rh(CH3CH(CH2)CH3)F* + 2 F*": 3, "Rh(CH3CH(CH2)CH3)* + 3 F*": 1}, "formation_energy_eV": {"reaction": "Rh(solid) + 4 CH4(g) + 3 HF(g) → Rh(CH3CH(CH2)CH3)F3* + 5 H2(g)", "rev-vdW-DF2": 0.95, "r²SCAN+rVV10": 0.86, "optB88-vdW": 0.4, "RPBE": 2.99, "range": "2.59 eV, 199% of their mean size (0.55 eV without RPBE)", "signs": "agree"}, "in_rev-vdW-DF2": {"bonded": "Rh to 1 Rh; F to 1 Al (×3)", "bonds_to_the_slab_Å": {"Rh1–Rh(s)": [2.52], "F15–Al(s)": [1.82], "F16–Al(s)": [1.76], "F17–Al(s)": [1.82]}, "own_bonds_Å": {"Rh1–C2": 2.0, "C2–C5": 1.52, "C5–H6": 1.14, "C5–C7": 1.53, "C5–C11": 1.53, "Rh1–F15": 2.1, "Rh1–F16": 2.34, "Rh1–F17": 2.13}, "bader_charge_e": -1.93, "bader_charges_e": {"Rh1": 0.66, "C2": -0.11, "C5": 0.06, "C7": 0.02, "C11": 0.01, "F15": -0.81, "F16": -0.86, "F17": -0.81}, "work_function_eV": {"clean": 5.05, "with_it": 4.88}, "d_band_centre_of_the_bonded_atoms_when_clean_eV": -1.61, "largest_move_of_a_slab_atom_Å": 0.44, "poses_and_their_eV_above_it_on_the_structures_mesh": [["Rh to 1 Rh; F to 1 Al (×3)", 0.0], ["Rh to 1 Al and 1 Rh; F to 1 Al (×3)", 0.1]], "structure_Å": "Rh1 0.00 0.00 2.24; C2 0.22 -1.86 2.93; H3 0.57 -1.62 3.96; H4 1.10 -2.34 2.43; C5 -0.95 -2.83 2.97; H6 -1.42 -2.86 1.93; C7 -2.06 -2.43 3.95; H8 -2.91 -3.13 3.88; H9 -1.67 -2.47 4.98; H10 -2.43 -1.41 3.76; C11 -0.47 -4.25 3.29; H12 -1.30 -4.97 3.28; H13 0.30 -4.59 2.57; H14 0.00 -4.27 4.29; F15 -2.09 -0.03 2.05; F16 -0.43 2.27 1.88; F17 2.13 0.04 2.16; Rh(s) 0.12 -0.17 -0.27; Al(s) -2.49 -0.10 0.28; Al(s) -0.77 2.34 0.16; Al(s) 2.66 -0.14 0.43"}, "run_times": ["a search for a fragment's poses with the learned potential PET-MAD (81 atoms): 554 s on 16 vCPUs (AMD EPYC).", "relaxations with a learned potential, and not DFT (81 atoms): 32 s on one shared H100.", "rev-vdW-DF2 relaxation of a slab, 6 runs (64 to 81 atoms): 21 to 507 s each on 16 vCPUs (AMD EPYC, Intel Xeon).", "rev-vdW-DF2 single point on a slab, with a search for lower electronic states, 4 runs (64 to 81 atoms): 12 to 631 s each on 16 vCPUs (AMD EPYC, Intel Xeon).", "r²SCAN+rVV10 single point on a slab, with a search for lower electronic states, 2 runs (64 to 81 atoms): 72 to 233 s each on 16 vCPUs (AMD EPYC, Intel Xeon).", "optB88-vdW single point on a slab, with a search for lower electronic states, 2 runs (64 to 81 atoms): 21 to 32 s each on 16 vCPUs (AMD EPYC).", "RPBE single point on a slab, with a search for lower electronic states, 2 runs (64 to 81 atoms): 18 to 132 s each on 16 vCPUs (AMD EPYC, Intel Xeon).", "rev-vdW-DF2 force constants of an adsorbate by finite differences in the DFT code, 3 runs (81 atoms): 624 to 840 s each on 16 vCPUs (Intel Xeon)."]}